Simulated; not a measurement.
{"formula": "Na2LiHgBr5", "space_group": "Cmc2_1", "property": "electric field gradients and quadrupole couplings", "method": {"name": "r²SCAN+rVV10", "program": "dft", "known_error": "These runs use's own PAW data, which differ from the ground state's."}, "notes": ["The gradients are for atoms at rest. Vzz is the tensor's principal value of largest size. A coupling is the size of eQVzz/h, for the isotope's tabulated quadrupole moment Q (Stone, IAEA, INDC(NDS)-0833, 2021). A site's number counts its element's sites in the structure's order.", "Spin–orbit coupling is left out, which can move the gradients at and beside Hg. In our tests it moved some heavy elements' by next to nothing, and Bi's in Bi₂Se₃ by over half.", "We haven't compared a gradient at Hg with measurement, so the known error doesn't cover it.", "The remaining notes are on the crystal's structure and ground state.", "The gap of a halide in r²SCAN+rVV10 is typically 25 to 35% too narrow, by our tests."], "caution": "Some of these results are doubtful; see the notes after them.", "structure": {"cell": {"a": 4.099, "b": 17.159, "c": 13.619}, "sites": [["Na", "4a", 0, 0.0881, 0], ["Na", "4a", 0, 0.1249, 0.3421], ["Li", "4a", 0, 0.4383, 0.2289], ["Hg", "4a", 0, 0.2207, 0.6262], ["Br", "4a", 0, 0.06, 0.6231], ["Br", "4a", 0, 0.2695, 0.9811], ["Br", "4a", 0, 0.2925, 0.273], ["Br", "4a", 0, 0.377, 0.6561], ["Br", "4a", 0, 0.502, 0.3903]], "relaxed_in": "r²SCAN+rVV10", "starting_structure": "a calculated one from the Alexandria database"}, "values": {"sites": {"Na1": {"Vzz_1e21_V_per_m2": 0.43, "asymmetry": 0.64, "isotope": "23Na", "quadrupole_coupling_size_MHz": 1.08, "highest_NQR_line_MHz": 0.574}, "Na2": {"Vzz_1e21_V_per_m2": 0.53, "asymmetry": 0.93, "isotope": "23Na", "quadrupole_coupling_size_MHz": 1.33, "highest_NQR_line_MHz": 0.756}, "Li": {"Vzz_1e21_V_per_m2": 0.064, "asymmetry": 0.95, "isotope": "7Li", "quadrupole_coupling_size_MHz": 0.062, "highest_NQR_line_MHz": 0.035}, "Hg": {"Vzz_1e21_V_per_m2": -9.62, "asymmetry": 0.19, "Vzz_axis": "towards a neighbouring Br", "isotope": "201Hg", "quadrupole_coupling_size_MHz": 90.0, "highest_NQR_line_MHz": 45.3}, "Br1": {"Vzz_1e21_V_per_m2": 18.0, "asymmetry": 0.09, "isotope": "79Br", "quadrupole_coupling_size_MHz": 135, "highest_NQR_line_MHz": 67.4}, "Br2": {"Vzz_1e21_V_per_m2": -13.7, "asymmetry": 0.41, "isotope": "79Br", "quadrupole_coupling_size_MHz": 102, "highest_NQR_line_MHz": 52.6}, "Br3": {"Vzz_1e21_V_per_m2": -8.47, "asymmetry": 0.25, "isotope": "79Br", "quadrupole_coupling_size_MHz": 63.2, "highest_NQR_line_MHz": 31.9}, "Br4": {"Vzz_1e21_V_per_m2": 19.7, "asymmetry": 0.22, "isotope": "79Br", "quadrupole_coupling_size_MHz": 147, "highest_NQR_line_MHz": 74.0}, "Br5": {"Vzz_1e21_V_per_m2": -2.9, "asymmetry": 0.58, "isotope": "79Br", "quadrupole_coupling_size_MHz": 21.7, "highest_NQR_line_MHz": 11.4}}}, "ground_state": {"method": "r²SCAN+rVV10", "program": "dft", "energy_above_hull_meV_per_atom": 46, "magnetic_order": "none"}, "notes_on_the_results": {"notes": ["Where the asymmetry is near 1, Vzz's sign and axis say little.", "The remaining notes are on the crystal's structure and ground state.", "The crystal's relaxation moved far from the starting structure."]}, "run_times": {"this_property": ["r²SCAN+rVV10 single point with electric field gradients (18 atoms, 96 k-points): 55 s on 4 vCPUs (Intel Xeon)."]}}